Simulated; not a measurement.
{"formula": "Gd2Ge2O7", "space_group": "P1", "property": "refractive index and optical absorption", "method": {"name": "r²SCAN by independent particles, moved to HSE06's gap, without excitons, local fields, phonons or spin–orbit coupling", "program": "dft", "known_error": "We have no test on magnets, and in our tests on 54 other crystals with direct gaps over 1.2 eV, it missed the refractive index measured below the gap by 3% on average."}, "notes": ["In a magnet one shift for all transitions is crude, and those within an ion's own shell, which colour many such crystals, are missing. r²SCAN misplaces the f levels of Gd, so the transitions from or to them are unreliable.", "The remaining notes are on the crystal's structure and ground state.", "A real form can lie above another if it is made at high pressure or temperature. DFT can also misrank two forms, as r²SCAN puts rutile above anatase, and hcp Co above bcc.", "The gap in r²SCAN is typically 20 to 30% too narrow, by our tests.", "r²SCAN can choose the wrong magnetic order, or give one to a crystal that really has none."], "caution": "The crystal's structure or ground state is in some doubt; see the notes after the results.", "structure": {"cell": {"a": 6.802, "b": 6.856, "c": 18.478, "alpha": 88.43, "beta": 86.07, "gamma": 88.3}, "sites": [["Gd", "1a", 0, 0, 0], ["Gd", "1a", 0.0279, 0.3352, 0.3215], ["Gd", "1a", 0.1234, 0.2576, 0.82], ["Gd", "1a", 0.3012, 0.7467, 0.5108], ["Gd", "1a", 0.4003, 0.3526, 0.6492], ["Gd", "1a", 0.4252, 0.4374, 0.1737], ["Gd", "1a", 0.5026, 0.0146, 0.3043], ["Gd", "1a", 0.7007, 0.5254, 0.0014], ["Gd", "1a", 0.8077, 0.4798, 0.498], ["Gd", "1a", 0.8227, 0.7858, 0.8211], ["Gd", "1a", 0.9035, 0.0914, 0.6496], ["Gd", "1a", 0.9176, 0.6962, 0.1696], ["Ge", "1a", 0.0222, 0.8426, 0.3565], ["Ge", "1a", 0.2058, 0.4997, 0.9945], ["Ge", "1a", 0.2726, 0.7465, 0.8515], ["Ge", "1a", 0.2874, 0.2404, 0.4919], ["Ge", "1a", 0.3976, 0.8857, 0.699], ["Ge", "1a", 0.4238, 0.899, 0.121], ["Ge", "1a", 0.5408, 0.5456, 0.3321], ["Ge", "1a", 0.5506, 0.0376, 0.9693], ["Ge", "1a", 0.6179, 0.2854, 0.8274], ["Ge", "1a", 0.7014, 0.984, 0.4698], ["Ge", "1a", 0.8944, 0.2271, 0.1683], ["Ge", "1a", 0.93, 0.555, 0.6562], ["O", "1a", 0.0062, 0.6707, 0.2906], ["O", "1a", 0.0142, 0.6579, 0.0283], ["O", "1a", 0.0472, 0.5868, 0.5706], ["O", "1a", 0.0267, 0.7622, 0.446], ["O", "1a", 0.0654, 0.3698, 0.6999], ["O", "1a", 0.0866, 0.313, 0.9545], ["O", "1a", 0.1021, 0.595, 0.8197], ["O", "1a", 0.1061, 0.338, 0.4399], ["O", "1a", 0.0875, 0.3796, 0.1907], ["O", "1a", 0.1087, 0.9389, 0.88], ["O", "1a", 0.1699, 0.0299, 0.322], ["O", "1a", 0.1815, 0.017, 0.7271], ["O", "1a", 0.21, 0.1032, 0.5705], ["O", "1a", 0.2567, 0.7288, 0.1549], ["O", "1a", 0.3475, 0.9836, 0.0307], ["O", "1a", 0.3652, 0.6336, 0.9298], ["O", "1a", 0.3614, 0.6921, 0.6446], ["O", "1a", 0.3923, 0.3588, 0.3009], ["O", "1a", 0.4111, 0.7256, 0.381], ["O", "1a", 0.3907, 0.4289, 0.05], ["O", "1a", 0.4333, 0.3574, 0.7719], ["O", "1a", 0.4356, 0.4258, 0.5216], ["O", "1a", 0.4571, 0.1515, 0.8916], ["O", "1a", 0.4753, 0.8028, 0.7902], ["O", "1a", 0.454, 0.0886, 0.1786], ["O", "1a", 0.4528, 0.0725, 0.4443], ["O", "1a", 0.5666, 0.0553, 0.6652], ["O", "1a", 0.6101, 0.6726, 0.2482], ["O", "1a", 0.6373, 0.7679, 0.5137], ["O", "1a", 0.6419, 0.7704, 0.0934], ["O", "1a", 0.7201, 0.1893, 1.0016], ["O", "1a", 0.7315, 0.4396, 0.3803], ["O", "1a", 0.7143, 0.8452, 0.9411], ["O", "1a", 0.7347, 0.4093, 0.6327], ["O", "1a", 0.7359, 0.4723, 0.8676], ["O", "1a", 0.7564, 0.4102, 0.1238], ["O", "1a", 0.7874, 0.1762, 0.2544], ["O", "1a", 0.7849, 0.9775, 0.3761], ["O", "1a", 0.8032, 0.1419, 0.526], ["O", "1a", 0.8082, 0.1264, 0.7936], ["O", "1a", 0.8567, 0.769, 0.6984], ["O", "1a", 0.971, 0.0194, 0.1221]], "relaxed_in": "r²SCAN", "starting_structure": "a measured one from the Crystallography Open Database"}, "values": {"refractive_index_at_long_wavelengths": 1.88, "electronic_permittivity": 3.53, "refractive_index_at_589_nm": 1.91, "refractive_index_at_589_nm_by_polarisation": {"at 32° from c": 1.9, "at 25° from a": 1.9, "at 40° from b": 1.92}, "birefringence_at_long_wavelengths": 0.013, "birefringence_at_589_nm": 0.014, "abbe_number": 48, "onset_of_direct_absorption_at_1_per_μm_eV": 5.62, "onset_above_band_gap_eV": 0.41, "onset_of_direct_absorption_at_10_per_μm_eV": 6.2, "direct_absorption_at_589_nm_per_μm": 0, "efficiency_of_an_ideal_solar_cell_0.5_μm_thick_by_direct_absorption_percent": 0.0}, "measured": ["Measured on Gd2Ge2O7 (phase not stated): refractive index 1.922."], "ground_state": {"method": "r²SCAN", "program": "dft", "energy_above_hull_meV_per_atom": 8, "magnetic_order": "ferrimagnetic", "kind_of_order_is_decided_in_this_method": false}, "notes_on_the_results": {"notes": ["Every transition is moved up by 1.15 eV, which makes the least direct gap 5.22 eV, as in HSE06. That is also its band gap, to within 0.02 eV.", "The transition across r²SCAN's least direct gap, at Γ, is weak: its Kane energy 2|p|²/m is 0.13 eV, as a mean over polarisations. The first transition at that point whose mean Kane energy is 1 eV or more lies 0.40 eV higher.", "Direct absorption that is under 1 per μm, but can still matter in a thick piece, begins at the least direct gap of 5.22 eV.", "The polarisations' onsets lie close together: their spread, from where one reaches 1 per μm to where all do, is 0.08 eV.", "Up to 12 eV, the mean ε₂, smoothed, has a peak of 4.3 at 10.9 eV.", "The onsets share the error of HSE06's gap. In our tests on crystals other than halides to which it gave 4 to 6 eV, HSE06 missed 14 measured band gaps by 0.4 eV on average, nearly always too narrow, and 28 edges of absorption by as much, either way.", "The remaining notes are on the crystal's structure and ground state.", "The crystal lies 8 meV per atom above another structure of this formula, one from OQMD in space group P4_12_12.", "The magnetic order is undecided, since the lowest states are too close to rank with confidence. Its opposed Gd moments are equal, as in an antiferromagnet, and it counts as ferrimagnetic only because no symmetry relates their sites."]}, "run_times": {"this_property": ["HSE06 single point with band energies (66 atoms, 9 k-points, bands at 3 k-points, spin-polarised): 3.5 min on 32 vCPUs (AMD EPYC).", "r²SCAN single point with independent-particle optics (66 atoms, 64 k-points, 331 empty bands, spin-polarised): 1.8 h on 32 vCPUs (AMD EPYC).", "r²SCAN single point with independent-particle optics (66 atoms, 64 k-points, 1 k-point for the optics, 254 empty bands, spin-polarised): 66 min on 16 vCPUs (AMD EPYC).", "Together these used 77 vCPU-hours."]}}